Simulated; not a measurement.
{"formula": "V2Co3Ir3", "space_group": "Pmmm", "property": "altermagnetism and spin splitting", "method": {"name": "r²SCAN", "program": "dft", "known_error": "Its classing of a given order agreed with a second analysis for all 137 antiferromagnets in our tests, so it is as sure as the calculated order and structure."}, "notes": ["The values leave out spin–orbit coupling.", "The remaining notes are on the crystal's structure and ground state.", "r²SCAN puts the magnetic metals Cr, Fe and Co too low in energy beside many of their compounds, so one that has been made can seem unstable, most of all where that element is among its competing phases.", "r²SCAN can give a metal moments that are too large, or that the real one lacks, and can choose the wrong order."], "caution": "The crystal's structure or ground state is in some doubt; see the notes after the results.", "values": {"is_altermagnet": false, "largest_spin_moment_within_a_sphere_μB": 1.54}, "structure": {"cell": {"a": 3.72, "b": 3.723, "c": 7.226}, "sites": [["V", "2q", 0, 0, 0.2476], ["Co", "1e", 0, 0.5, 0], ["Co", "2t", 0.5, 0.5, 0.2482], ["Ir", "1b", 0.5, 0, 0], ["Ir", "1d", 0.5, 0, 0.5], ["Ir", "1g", 0, 0.5, 0.5]], "relaxed_in": "r²SCAN", "starting_structure": "a calculated one from the Alexandria database"}, "ground_state": {"method": "r²SCAN", "program": "dft", "energy_above_hull_meV_per_atom": 81, "magnetic_order": "antiferromagnetic", "kind_of_order_is_decided_in_this_method": false}, "notes_on_the_results": {"notes": ["In the calculated order, spins are opposed in all of the Co1–Co2 pairs at 2.58 Å and in none of the Co2–Co2 pairs at 3.59 Å. An element's sites are numbered as they come in the structure. The real crystal's pattern can be another.", "It isn't an altermagnet, since a translation takes one spin's atoms to the other's, which makes the two spins' bands the same at every k-point. None of the orders that were searched is one.", "The remaining notes are on the crystal's structure and ground state.", "The magnetic order is undecided, since the lowest states are too close to rank with confidence."]}}